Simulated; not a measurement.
{"formula": "Sr2Cu4InSn3", "space_group": "P-4m2", "property": "optical response and colour of a metal", "method": {"name": "r²SCAN", "program": "dft", "known_error": "In our tests on 21 metals, its reflectance near 633 nm missed the measured one by 4 percentage points in the median, but by 19 to 28 in copper, TiN and AuAl₂, and in an earlier test by 38 in VN."}, "notes": ["The spectrum is that of independent particles, without local fields or spin–orbit coupling. The free electrons' damping isn't calculated, but taken as 0.1 eV. The transitions between bands are smeared by 0.1 eV, and their lifetimes, which would smooth peaks and dips, are left out.", "A reflectance is a flat surface's at normal incidence, and the colour is that of its mirror reflection in daylight. They and ε are means over polarisations. The film is free-standing and has that mean ε, and the sunlight is AM1.5G. The sphere is far smaller than the wavelength, and a value for a range is a mean over photon energy. The dip is the lowest clear local minimum from 390 to 750 nm, and its place is only rough.", "r²SCAN puts the filled d bands of Cu too high, so any transitions from them begin too low, in a true metal by some tenths of an eV.", "The lowest plasmon is taken as the first energy at which ε₁ rises through zero with an ε₂ under 2, or under 5 if that zero is sharp. The strongest peak of energy loss can lie far higher. Over 8 eV ε₁ often grazes zero, so the plasmon can be many eV wide, and another zero could have counted. Its energy hasn't been tested against measurement."], "structure": {"cell": {"a": 4.507, "c": 10.833}, "sites": [["Sr", "2g", 0, 0.5, 0.2402], ["Cu", "1a", 0, 0, 0], ["Cu", "1b", 0.5, 0.5, 0], ["Cu", "2g", 0, 0.5, 0.6356], ["In", "1c", 0.5, 0.5, 0.5], ["Sn", "1d", 0, 0, 0.5], ["Sn", "2g", 0, 0.5, 0.8758]], "relaxed_in": "r²SCAN", "starting_structure": "a calculated one from the Alexandria database"}, "values": {"unscreened_plasma_energy_of_free_electrons_eV": 5.39, "least_unscreened_plasma_energy_over_polarisations_eV": 4.94, "polarisation_of_plasmon_and_onset": "across c", "lowest_plasmon_eV": 12.27, "interband_onset_eV": null, "reflectance_percent": {"450 nm": 40, "550 nm": 55, "633 nm": 62, "650 nm": 62}, "permittivity_at_633_nm": {"ε1": -7.4, "ε2": 13}, "dip_in_reflectance": {"wavelength_nm": 420, "reflectance_percent": 38}, "interband_ε2": {"0.5 eV": 47, "0.75 eV": 31, "1 eV": 19, "1.25 eV": 18, "1.5 eV": 16, "2 eV": 12, "3 eV": 9.3, "5 eV": 5.5}, "plasmonic_quality_−ε1/ε2_at_633_nm": 0.58, "colour_CIELAB": {"L*": 78, "a*": 4, "b*": 15, "C*": 16}, "sunlight_absorbed_by_an_opaque_piece_percent": 37, "daylight_through_a_10_nm_film_percent": 41, "width_of_hyperbolic_range_eV": 0.0, "absorption_of_a_small_sphere_in_water_um2_per_um3": {"400 to 700 nm": 25, "700 to 1350 nm": 6.0}, "mean_interband_ε2_from_800_to_2500_nm": 24}, "ground_state": {"method": "r²SCAN", "program": "dft", "energy_above_hull_meV_per_atom": 28, "magnetic_order": "none"}, "notes_on_the_results": {"notes": ["The free electrons' plasma energy is 5.39 eV (5.6 across c and 4.9 along c). The plasmon is given for light polarised across c, where the crystal conducts best. That polarisation's ε₁ first rises through zero at 3.00 eV, but with an ε₂ of 10 that is too damped to count as a plasmon. The lowest zero that is sharp, or has little loss, is the plasmon at 12.27 eV. By axis, the lowest plasmons are: none under 8 eV (a zero at 3.00 eV is too damped) across c and 2.51 eV along c.", "Up to 8 eV, the mean ε₂ of the transitions between bands has a local peak of 11 at 3.6 eV. For light polarised across c, the ε₂ of the transitions between bands is already over 1 at 0.3 eV, the lowest energy that is looked at, so no onset is given. A clear window, in which it stays under 1 just above the plasmon, is looked for only where the plasmon lies under 5 eV.", "Between 0.5 and 5 eV, a small sphere of it in water absorbs with its most prominent peak at 2.36 eV, where its cross-section for each volume is 37 μm² per μm³ and ε is −2.5 + 4.3i for the polarisation that absorbs most. By 5 eV that cross-section has risen further, to 97. The sphere's plasmon needs ε₁ near −3.5 and a small ε₂.", "From 3.06 eV to 3.89 eV, ε₁ is negative for one polarisation and positive for another, and that is the widest of several such stretches. But to count as hyperbolic it has to be larger in size than ε₂ in both, and no such range is 0.05 eV wide. Within that stretch it comes nearest at 3.61 eV, where ε is −2.2 + 11i across c and 2.2 + 11i along c."]}, "run_times": {"this_property": ["r²SCAN single point with independent-particle optics (10 atoms, 256 k-points, 128-point k-mesh for the optics, 151 bands, k·p interpolation between the k-points): 1.8 min on 4 vCPUs (AMD EPYC)."]}}